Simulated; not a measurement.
{"formula": "C9H13F6N2O2PRu", "space_group": "P1", "property": "spin–orbit splittings at the band edges", "method": {"name": "r²SCAN with spin–orbit coupling", "program": "dft", "known_error": "In our tests on 11 semiconductors with no atom heavier than tellurium, r²SCAN's split-off energies were typically 5% under the measured ones (in Carrier and Wei, arXiv:cond-mat/0403409), while its gaps are usually too narrow, and its spin splittings have had only one test against measurement (Sakano et al., arXiv:1205.3005)."}, "notes": ["The bands, and so the gap, were made self-consistent with spin–orbit coupling, with no atom moved.", "Coordinates of k are in the reciprocal axes of the conventional cell.", "The remaining notes are on the crystal's structure and ground state.", "In a crystal of molecules, the gap in r²SCAN+rVV10 was typically 35 to 45% narrower than by G₀W₀ in our tests."], "caution": "The crystal's structure or ground state is in some doubt; see the notes after the results.", "values": {"r²SCAN_gap_without_the_coupling_eV": 3.35, "r²SCAN_gap_with_the_coupling_eV": 3.33, "valence_top_at": "near k = (0.42, 0.17, 0.08)", "conduction_bottom_at": "near k = (−0.46, 0.04, 0.46)", "valence_spin_splitting_meV": 6, "valence_spin_splitting_coefficient_α_eV_Å": "under 0.05", "conduction_spin_splitting_meV": 2, "conduction_spin_splitting_coefficient_α_eV_Å": "under 0.05"}, "structure": {"cell": {"a": 6.266, "b": 9.165, "c": 11.614, "alpha": 99.1, "beta": 103.52, "gamma": 95.35}, "sites": [["N", "1a", -0.0075, -0.0011, 0.0054], ["N", "1a", 0.0319, 0.7561, 0.8526], ["N", "1a", 0.6157, 0.4923, 0.2863], ["N", "1a", 0.7361, 0.2767, 0.139], ["H", "1a", 0.0411, 0.1096, 0.0432], ["H", "1a", 0.1196, 0.949, 0.5877], ["H", "1a", 0.1627, 0.7275, 0.8203], ["H", "1a", 0.1625, 0.2631, 0.36], ["H", "1a", 0.2162, 0.2022, 0.7204], ["H", "1a", 0.1934, 0.6713, 1.0061], ["H", "1a", 0.1996, 0.914, 0.1485], ["H", "1a", 0.4255, 0.5601, 0.1291], ["H", "1a", 0.463, 0.1566, 0.485], ["H", "1a", 0.5225, 0.5369, 0.3403], ["H", "1a", 0.5185, 0.8825, 0.7071], ["H", "1a", 0.5615, 0.3678, -0.0088], ["H", "1a", 0.6148, 0.1344, 0.836], ["H", "1a", 0.6553, 0.1757, 0.0905], ["H", "1a", 0.7024, 0.3996, 0.5689], ["H", "1a", 0.5721, 0.9653, 0.3372], ["H", "1a", 0.7532, 0.5678, 0.3003], ["H", "1a", 0.7857, 0.4883, 0.0944], ["H", "1a", 0.7767, 0.7884, 0.587], ["H", "1a", 0.8423, 0.9658, 0.0212], ["H", "1a", 0.8978, 0.2802, 0.135], ["H", "1a", 0.9611, 0.3003, 0.8385], ["H", "1a", 0.8986, 0.6817, 0.8041], ["H", "1a", 0.9207, 0.7118, 0.0028], ["H", "1a", 0.9205, 0.0165, 0.2776], ["H", "1a", 1.0523, 0.4539, 0.5042], ["Ru", "1a", 0.687, 0.2767, 0.3145], ["Ru", "1a", 0.9951, 0.9783, 0.8222], ["C", "1a", 0.0055, -0.0071, 0.6367], ["C", "1a", 0.0196, 0.2361, 0.3939], ["C", "1a", 0.0577, 0.1371, 0.7104], ["C", "1a", 0.0762, 0.7491, 0.9827], ["C", "1a", 0.1639, 0.9073, 0.0514], ["C", "1a", 0.3062, 0.336, 0.1438], ["C", "1a", 0.3715, 0.9618, 0.0144], ["C", "1a", 0.4905, 0.4623, 0.1584], ["C", "1a", 0.6213, 0.1763, 0.4638], ["C", "1a", 0.6473, 0.4024, 0.0861], ["C", "1a", 0.6621, 0.9554, 0.7037], ["C", "1a", 0.7179, 0.0999, 0.7763], ["C", "1a", 0.6836, 0.0666, 0.3804], ["C", "1a", 0.7567, 0.3139, 0.5113], ["C", "1a", 0.8093, 0.9025, 0.6353], ["C", "1a", 0.9137, 0.1933, 0.7785], ["C", "1a", 0.8819, 0.0962, 0.3464], ["C", "1a", 0.9562, 0.3445, 0.4749], ["P", "1a", 0.1829, 0.721, 0.3562], ["P", "1a", 0.4623, 0.5357, 0.7592], ["O", "1a", 0.1289, 0.3239, 0.0668], ["O", "1a", 0.3311, 0.0114, 0.9146], ["O", "1a", 0.3555, 0.2394, 0.2118], ["O", "1a", 0.5596, 0.9559, 0.075], ["F", "1a", 0.0225, 0.6973, 0.4443], ["F", "1a", 0.1294, 0.5435, 0.2983], ["F", "1a", 0.2364, 0.8965, 0.4126], ["F", "1a", 0.2538, 0.6011, 0.6834], ["F", "1a", 0.3076, 0.4676, 0.8364], ["F", "1a", 0.3411, 0.7435, 0.2667], ["F", "1a", 0.3912, 0.6878, 0.4553], ["F", "1a", 0.4036, 0.3825, 0.6615], ["F", "1a", 0.5223, 0.6907, 0.8569], ["F", "1a", 0.6186, 0.605, 0.682], ["F", "1a", 0.6743, 0.474, 0.8351], ["F", "1a", 0.9722, 0.7498, 0.2549]], "relaxed_in": "r²SCAN+rVV10", "starting_structure": "a measured one from the Crystallography Open Database"}, "ground_state": {"method": "r²SCAN+rVV10", "program": "dft", "energy_above_hull_meV_per_atom": 150, "magnetic_order": "none"}, "notes_on_the_results": {"notes": ["Without the coupling, neither edge is a threefold level that lies clear of the other bands, so no split-off energy is given.", "Spins at the valence edge: the band's two branches lie 6.4 meV apart. The edge lies 0.144 Å⁻¹ from the zone-boundary point k = (0.5, 0, 0), where time reversal makes them meet, and under 1 meV higher than the band there. Near that point they have no splitting that is linear in k, or one with a coefficient under 0.05 eV Å. The fit gives about 0.032, which is too small to be resolved here.", "Spins at the conduction edge: the band's two branches lie 1.6 meV apart. The edge lies 0.054 Å⁻¹ from the zone-boundary point k = (0.5, 0, −0.5), where time reversal makes them meet, and under 1 meV lower than the band there. Near that point they have no splitting that is linear in k, or one with a coefficient under 0.05 eV Å. The fit gives about 0.018, which is too small to be resolved here.", "The remaining notes are on the crystal's structure and ground state.", "The crystal's relaxation moved far from the starting structure.", "Its volume ends 6% smaller than in the measured structure from which it began. The calculation leaves out thermal and zero-point expansion."]}, "run_times": {"this_property": ["r²SCAN single point, 2 runs (68 atoms): 29 s (16 k-points) and 69 s (72 k-points) on 16 vCPUs (Intel Xeon).", "r²SCAN single point with band energies, 2 runs (68 atoms, 16 k-points): 39 s (bands at 86 k-points) and 49 s (bands at 97 k-points) on 16 vCPUs (AMD EPYC).", "r²SCAN+SOC single point with band energies (68 atoms, 16 k-points, with a search for the band edges over many further k-points): 2.5 min on 16 vCPUs (AMD EPYC).", "Together these used 90 vCPU-minutes."]}}